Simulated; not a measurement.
{"formula": "SrYCuSe3", "space_group": "P2_1/m", "property": "spin–orbit splittings at the band edges", "method": {"name": "r²SCAN with spin–orbit coupling", "program": "dft", "known_error": "In our tests on 11 semiconductors with no atom heavier than tellurium, r²SCAN's split-off energies were typically 5% under the measured ones (in Carrier and Wei, arXiv:cond-mat/0403409), while its gaps are usually too narrow, and its spin splittings have had only one test against measurement (Sakano et al., arXiv:1205.3005)."}, "notes": ["The bands, and so the gap, were made self-consistent with spin–orbit coupling, with no atom moved.", "The crystal has an inversion, which with time reversal keeps every level twofold, so no band's spins are split.", "The remaining notes are on the crystal's structure and ground state.", "r²SCAN+rVV10 puts Cu's and Ag's filled d levels too high, so such a compound's gap is typically 0.6 to 1.1 eV too narrow, and can close."], "caution": "The crystal's structure or ground state is in some doubt; see the notes after the results.", "values": {"r²SCAN_gap_without_the_coupling_eV": 0.87, "r²SCAN_gap_with_the_coupling_eV": 0.86, "valence_top_at": "Γ", "conduction_bottom_at": "Γ", "valence_spin_splitting_meV": 0, "valence_spin_splitting_coefficient_α_eV_Å": 0, "conduction_spin_splitting_meV": 0, "conduction_spin_splitting_coefficient_α_eV_Å": 0}, "structure": {"cell": {"a": 8.497, "b": 4.057, "c": 8.975, "beta": 103.84}, "sites": [["Sr", "2e", 0.1886, 0.25, 0.2405], ["Y", "2e", 0.6744, 0.25, 0.1663], ["Cu", "2e", 0.079, 0.25, 0.5825], ["Se", "2e", 0.1005, 0.25, 0.8632], ["Se", "2e", 0.5624, 0.25, 0.8342], ["Se", "2e", 0.7781, 0.25, 0.4865]], "relaxed_in": "r²SCAN+rVV10", "starting_structure": "a calculated one from the Alexandria database"}, "ground_state": {"method": "r²SCAN+rVV10", "program": "dft", "energy_above_hull_meV_per_atom": 21, "magnetic_order": "none"}, "notes_on_the_results": {"notes": ["Without the coupling, neither edge is a threefold level that lies clear of the other bands, so no split-off energy is given.", "The remaining notes are on the crystal's structure and ground state.", "The crystal lies 21 meV per atom above another structure of this formula, one built by analogy with a form of SrGdCuSe₃, in space group Pnma."]}, "run_times": {"this_property": ["r²SCAN single point, 2 runs (12 atoms): 20 s (36 k-points) and 44 s (144 k-points) on 4 vCPUs (Intel Xeon).", "r²SCAN single point with band energies (12 atoms, 72 k-points, bands at 146 k-points): 11 s on 16 vCPUs (AMD EPYC).", "r²SCAN single point with band energies (12 atoms, 72 k-points, bands at 23 k-points): 31 s on 4 vCPUs (Intel Xeon).", "r²SCAN+SOC single point with band energies (12 atoms, 48 k-points, with a search for the band edges over many further k-points): 32 s on 16 vCPUs (Intel Xeon).", "Together these used 18 vCPU-minutes."]}}